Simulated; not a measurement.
{"formula": "Ba16Pt3Au5", "space_group": "Cm", "property": "orbital make-up of the electronic states", "method": {"name": "r²SCAN, with Löwdin's projections of the states", "program": "our DFT code", "known_error": "In our tests on 61 crystals, our DFT code and VASP agreed within 0.05 eV on a centre and 1 point on a share nine times in ten, but another choice of orbitals often changes a share by 10 to 60% of itself, and typically moves a centre by 0.1 eV, or by 0.3 for an early metal's d and 0.7 for a metal's p."}, "notes": ["Our DFT code projects the states on free atoms' orbitals, made orthogonal by Löwdin's method, and our own script averages over energy, so counts and shares are approximate.", "A shell's centre is the mean energy of the middle 80% of its filled states, over all its element's atoms, and its marks are the means around their 10% and 90% points. Its count includes its share of the bonds, so a formally empty shell has one too.", "Energies are from the Fermi level, and states are counted down to −12 eV, or −17 for Ba 5p. A shell may have gaps between its marks, so its centre is a mean and needn't be a level. Weight in a distant band can pull a mark far out, and the centre too.", "Densities of states are of both spins, and are converged to about 5%, except beside narrow peaks and in dips. Those at the Fermi level are averaged over about 0.1 eV, so beside a steep edge they take in its tail.", "The rest of the states lies in shells that aren't named, such as most elements' outer s, or in no orbital, as between the atoms. Most metals' empty p shells aren't projected on, so their neighbours' counts and shares take in part of that weight.", "The empty d shell of Ba is projected on for the shares, and not for the counts.", "The d shell of Ba is wide enough to take in part of the neighbours' states, so its weight at the Fermi level can be too high.", "These states are calculated without spin–orbit coupling, which would split Au 5d, Ba 5p and Pt 5d."], "values": {"filled_shells": {"Ba 5p": {"electrons_per_atom": 6.0, "centre_eV": -14.49, "lower_mark_eV": -14.7, "upper_mark_eV": -14.3}, "Pt 5d": {"electrons_per_atom": 9.5, "centre_eV": -3.06, "lower_mark_eV": -3.2, "upper_mark_eV": -2.9}, "Au 5d": {"electrons_per_atom": 9.8, "centre_eV": -4.89, "lower_mark_eV": -5.0, "upper_mark_eV": -4.8}}, "states_at_the_fermi_level_per_eV_per_atom": 0.54, "mean_states_per_eV_per_atom_in_ranges_from_the_fermi_level": {"−1.5 to 0 eV": 0.58, "−0.3 to 0 eV": 0.6, "0 to 0.3 eV": 0.77, "0 to 1.5 eV": 1.46}, "shares_at_the_fermi_level_percent": {"Ba 5d": 64, "Pt 5d": 1, "Au 5d": 1, "the rest": 34}, "states_at_the_fermi_level_per_eV_per_atom_of_its_element": {"Ba 5d": 0.52, "Pt 5d": 0.039, "Au 5d": 0.016}}, "structure": {"cell": {"a": 16.223, "b": 9.315, "c": 15.229, "beta": 90.16}, "sites": [["Ba", "2a", 0, 0, 0], ["Ba", "2a", -0.0008, 0, 0.4974], ["Ba", "2a", 0.1567, 0, 0.2764], ["Ba", "2a", 0.3195, 0, 0.7724], ["Ba", "2a", 0.4818, 0, 0.0147], ["Ba", "2a", 0.5049, 0, 0.5071], ["Ba", "2a", 0.654, 0, 0.2761], ["Ba", "2a", 0.8311, 0, 0.7642], ["Ba", "4b", 0.0804, 0.242, 0.7723], ["Ba", "4b", 0.2326, 0.2628, 0.5094], ["Ba", "4b", 0.2449, 0.2301, 0.0115], ["Ba", "4b", 0.4175, 0.2522, 0.2715], ["Pt", "2a", 0.1614, 0, 0.8894], ["Pt", "4b", 0.077, 0.2512, 0.3884], ["Au", "2a", 0.3267, 0, 0.1516], ["Au", "2a", 0.6599, 0, 0.6495], ["Au", "2a", 0.8261, 0, 0.3875], ["Au", "4b", 0.4095, 0.249, 0.8871]], "relaxed_in": "r²SCAN", "starting_structure": "a calculated one from the Alexandria database"}, "ground_state": {"method": "r²SCAN", "program": "our DFT code", "energy_above_hull_meV_per_atom": 0, "magnetic_order": "none"}, "notes_on_the_results": {"notes": ["Within 1.5 eV of the Fermi level the density of states, per eV and atom and averaged over about 0.1 eV, is highest (2.08) at +1.05 eV. Within 1.5 eV of the Fermi level it is lowest (0.17) at the lower end of that range."]}, "run_times": {"this_property": ["Our DFT code, r²SCAN single point with density of states, 2 runs (24 atoms, 75 k-points, 320-point k-mesh for the density of states): 15 to 18 min each on 16 vCPUs (Intel Xeon).", "Of these, the runs added for the analysis of the shells (methods run: r²SCAN) used 4.8 vCPU-hours.", "Of these, the runs added for the analysis of the Fermi level (methods run: r²SCAN) used 4.1 vCPU-hours.", "A calculation may also rest on runs that weren't added for it."]}}